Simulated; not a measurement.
{"formula": "PdAs2O6", "space_group": "Pmna", "property": "Bader charges", "method": {"name": "r²SCAN, with Bader's analysis of the density", "program": "our DFT code", "known_error": "In our tests on over 100 crystals, our DFT code's and VASP's mean charges of an element differed by 0.01 e in the median, and by about 0.3 e at most, in perchlorates, where our DFT code's match a calculation with all the electrons."}, "notes": ["Sites are numbered by element in the order of the structure's list, and are given only where an element's atoms differ by 0.05 e or more.", "A Bader charge is not an oxidation state: in a salt it's usually smaller, and in an alloy it also counts how the atoms share the space.", "Our own script averages the atoms' charges, and gives any maximum of the density on a bond between two like atoms of a non-metal or metalloid to those atoms.", "The remaining notes are on the crystal's structure and ground state.", "In our tests on compounds of Rh, Ir, Pd, Pt or Au with oxygen or a halogen, the gap in r²SCAN was typically 30 to 50% narrower than HSE06's, which may itself be too wide."], "values": {"mean_charges_e": {"Pd": 1.01, "As": 2.79, "O": -1.1}, "charges_of_unlike_sites_e": {"O1": -1.17, "O2": -1.06}, "mean_basin_volumes_Å3": {"Pd": 20.8, "As": 8.2, "O": 16.1}}, "structure": {"cell": {"a": 13.093, "b": 4.559, "c": 4.506}, "sites": [["Pd", "2a", 0, 0, 0], ["As", "4f", 0.1685, 0.5, 0], ["O", "4g", 0.25, 0.3227, 0.25], ["O", "8i", 0.108, 0.2452, 0.8042]], "relaxed_in": "r²SCAN", "starting_structure": "a guess, made by putting other elements into another crystal's structure, and relaxing or resizing it with learned potentials"}, "ground_state": {"method": "r²SCAN", "program": "our DFT code", "energy_above_hull_meV_per_atom": 62, "magnetic_order": "none"}, "notes_on_the_results": {"notes": ["The remaining notes are on the crystal's structure and ground state.", "The crystal lies 62 meV per atom above another structure of this formula, one from the Materials Project in space group P-31m."]}, "run_times": {"this_property": ["Our DFT code, r²SCAN single point with Bader charges (18 atoms, 128 k-points): 25 s on 4 vCPUs (AMD EPYC)."]}}